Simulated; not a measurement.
{"material": "amorphous Nb₂O₅ on GaAs", "family": "amorphous insulators on silicon, germanium and other cubic channels", "design": {"channel": "GaAs", "host": "Nb", "guest": null, "share": 0.3, "nitrogen": 0}, "what": "one periodic stack of amorphous Nb₂O₅ and GaAs(001), with two interfaces", "formula": "Ga48Nb36As40O102", "method": "A stack is periodic, with two abrupt interfaces on GaAs(001), and has no native oxide, interlayer, hydrogen or fixed charge. Both of the channel's faces end in Ga. The insulator has just enough extra anions to take the electrons of the faces' cut bonds. The insulator was melted and quenched between the faces by the learned potential PET-MAD, with every mass set to 25 u, under restraints that keep the channel whole, its back bonds free of anions, the anions apart and the film unpolarised. Then r²SCAN relaxed it for up to about eight steps at one k-point, with the channel's inner planes held, and lined up the two sides by the potentials at their atoms. The insulator's edges are medians over 6 cells of the glass alone, which PET-MAD quenched and r²SCAN relaxed. They are from PBE0 with 1/ε∞ of exact exchange, in one snapshot of PET-MAD's zero-point and 300 K vibrations. The channel's edges are HSE06's at r²SCAN's lattice, with the valence edge raised as spin–orbit coupling raises r²SCAN's. The code is our DFT code, but for the channel's lattice and spin–orbit shift and the glass's ε∞, which are VASP's.", "check_against_measurements": {"summary": "This method failed its check, against internal photoemission from one group on 12 channels and photoemission from seven groups on silicon. Between channels, a change in the insulator's conduction edge over the channel's valence edge was 0.68 eV off (root mean square), where 0.5 was allowed and predicting no change gives 0.70. A change of insulator was 0.69 eV off for electrons, against 0.64, and 0.87 for holes, against 0.92. Without silica, both were about twice as far off as predicting no change. Against internal photoemission, the conduction edges of insulators other than silica lay 0.5 eV too low on silicon, on average, and 0.5 eV too high on germanium. Barriers for holes were 0.7 eV too high on average, and Al₂O₃'s and HfO₂'s on silicon 0.9 to 2.3 eV too high. Nine of the alloy channels weren't compared, SiGe among them. The channel's gap, which the barrier for electrons subtracts, is unchecked, as are the density, the permittivity and the bonds.", "properties": {}}, "caveats": ["The potential feels no long-range field, and it sets where the ions near the interface end up, and so the interface's dipole. Melting eight pairs again in r²SCAN moved their mean barriers by up to 0.7 eV, and the standard errors leave that out.", "A stack has a gap if r²SCAN gives it over 0.3 eV at its one k-point. The others are averaged in, and the mean is unsound if they are the majority.", "By our own rule, a cell is partly crystallised if its cations' strongest Bragg peak is over half a perfect crystal's. Glassy ones have 0.15 to 0.4 of it, and some lie between.", "The hybrid's gaps of these glasses can miss those of real films by about 2 eV either way. Silica's is 9.9 eV against a measured 8.9 (Afanas'ev and Stesmans, 2000)."], "this_stack": {"electron_barrier_ev": 0.149, "hole_barrier_ev": 3.888, "r2scan_gap_at_one_k_point_ev": 0.642}, "mean_of_all_stacks": {"electron_barrier_ev": 0.616, "hole_barrier_ev": 3.42, "percent_with_a_gap": 90.0}, "partly_crystallised": false, "strongest_bragg_peak_of_the_cations": 0.234, "mean_atom_of_the_channel_faces": {"bonds_to_insulator_anions": 2.062, "bonds_to_insulator_cations": 0.125, "bonds_along_the_face": 0.0, "share_with_under_four_bonds": 0.0}, "largest_force_left_ev_angstrom": 0.227, "quench_ps": 13.8, "structure_from_learned_potential": {"lattice_angstrom": [[11.336, 0.0, 0.0], [0.0, 11.336, 0.0], [0.0, 0.0, 38.46]], "sites_fractional": [["Ga", 0.0038, 0.0337, 0.37], ["Ga", 0.2265, 0.2164, 0.3732], ["Ga", 0.0359, 0.5485, 0.3647], ["Ga", 0.235, 0.7467, 0.3695], ["Ga", 0.5179, 0.0043, 0.3637], ["Ga", 0.7322, 0.229, 0.3666], ["Ga", 0.5174, 0.5364, 0.3748], ["Ga", 0.7218, 0.7486, 0.3629], ["As", 0.1294, 0.3751, 0.336], ["As", 0.3712, 0.1231, 0.3338], ["As", 0.1147, 0.881, 0.3343], ["As", 0.3755, 0.6282, 0.3339], ["As", 0.6187, 0.3823, 0.3371], ["As", 0.88, 0.1374, 0.3285], ["As", 0.6152, 0.8702, 0.3242], ["As", 0.8727, 0.6318, 0.332], ["Ga", 0.007, 0.2593, 0.2947], ["Ga", 0.2467, 0.9965, 0.2964], ["Ga", 0.0008, 0.7552, 0.295], ["Ga", 0.2536, 0.4986, 0.2969], ["Ga", 0.4983, 0.2522, 0.2969], ["Ga", 0.7541, 0.0038, 0.2941], ["Ga", 0.4908, 0.7406, 0.2926], ["Ga", 0.7497, 0.4968, 0.2965], ["As", 0.125, 0.125, 0.2579], ["As", 0.375, 0.375, 0.2579], ["As", 0.125, 0.625, 0.2579], ["As", 0.375, 0.875, 0.2579], ["As", 0.625, 0.125, 0.2579], ["As", 0.875, 0.375, 0.2579], ["As", 0.625, 0.625, 0.2579], ["As", 0.875, 0.875, 0.2579], ["Ga", 0.0, 0.0, 0.2211], ["Ga", 0.25, 0.25, 0.2211], ["Ga", 0.0, 0.5, 0.2211], ["Ga", 0.25, 0.75, 0.2211], ["Ga", 0.5, 0.0, 0.2211], ["Ga", 0.75, 0.25, 0.2211], ["Ga", 0.5, 0.5, 0.2211], ["Ga", 0.75, 0.75, 0.2211], ["As", 0.125, 0.375, 0.1842], ["As", 0.375, 0.125, 0.1842], ["As", 0.125, 0.875, 0.1842], ["As", 0.375, 0.625, 0.1842], ["As", 0.625, 0.375, 0.1842], ["As", 0.875, 0.125, 0.1842], ["As", 0.625, 0.875, 0.1842], ["As", 0.875, 0.625, 0.1842], ["Ga", 0.0, 0.25, 0.1474], ["Ga", 0.25, 0.0, 0.1474], ["Ga", 0.0, 0.75, 0.1474], ["Ga", 0.25, 0.5, 0.1474], ["Ga", 0.5, 0.25, 0.1474], ["Ga", 0.75, 0.0, 0.1474], ["Ga", 0.5, 0.75, 0.1474], ["Ga", 0.75, 0.5, 0.1474], ["As", 0.125, 0.125, 0.1105], ["As", 0.375, 0.375, 0.1105], ["As", 0.125, 0.625, 0.1105], ["As", 0.375, 0.875, 0.1105], ["As", 0.625, 0.125, 0.1105], ["As", 0.875, 0.375, 0.1105], ["As", 0.625, 0.625, 0.1105], ["As", 0.875, 0.875, 0.1105], ["Ga", 0.0077, 0.9964, 0.0739], ["Ga", 0.2407, 0.2519, 0.0714], ["Ga", 0.9958, 0.5053, 0.0706], ["Ga", 0.2425, 0.7535, 0.0739], ["Ga", 0.4987, 0.0031, 0.0725], ["Ga", 0.7486, 0.2506, 0.0743], ["Ga", 0.5027, 0.4987, 0.0759], ["Ga", 0.7513, 0.7484, 0.0726], ["As", 0.1191, 0.3827, 0.0307], ["As", 0.3631, 0.119, 0.0357], ["As", 0.1253, 0.875, 0.0338], ["As", 0.3744, 0.6245, 0.0426], ["As", 0.6314, 0.3859, 0.0392], ["As", 0.8785, 0.1211, 0.0399], ["As", 0.625, 0.8728, 0.0362], ["As", 0.8612, 0.6221, 0.0323], ["Ga", 0.9717, 0.2565, 0.9991], ["Ga", 0.2906, 0.9516, 0.9959], ["Ga", 0.9828, 0.7586, 0.9979], ["Ga", 0.2876, 0.492, 0.0007], ["Ga", 0.4789, 0.2749, 0.0099], ["Ga", 0.7734, 0.9798, 0.0031], ["Ga", 0.4928, 0.7412, 0.0029], ["Ga", 0.7098, 0.5226, 0.9888], ["O", 0.3233, 0.4924, 0.6374], ["O", 0.7385, 0.9901, 0.6241], ["O", 0.7565, 0.0649, 0.9608], ["O", 0.5435, 0.9706, 0.4104], ["O", 0.8524, 0.772, 0.649], ["O", 0.3477, 0.7756, 0.7799], ["O", 0.6581, 0.8524, 0.9228], ["O", 0.6899, 0.7562, 0.8588], ["Nb", 0.8171, 0.8307, 0.7638], ["O", 0.829, 0.2984, 0.9772], ["O", 0.1617, 0.8614, 0.7339], ["Nb", 0.697, 0.2297, 0.9551], ["O", 0.7165, 0.0049, 0.4651], ["O", 0.0911, 0.6924, 0.9682], ["O", 0.4621, 0.5285, 0.5109], ["Nb", 0.5784, 0.3151, 0.8682], ["O", 0.3579, 0.9765, 0.4623], ["Nb", 0.3625, 0.5764, 0.6776], ["O", 0.5851, 0.8252, 0.5976], ["O", 0.645, 0.1068, 0.7848], ["O", 0.9904, 0.9787, 0.9331], ["O", 0.5475, 0.4608, 0.8411], ["O", 0.5855, 0.8152, 0.4584], ["O", 0.5297, 0.625, 0.7811], ["O", 0.2379, 0.7556, 0.9066], ["Nb", 0.8693, 0.7202, 0.8511], ["O", 0.5633, 0.188, 0.9774], ["O", 0.7433, 0.197, 0.4148], ["O", 0.9944, 0.2069, 0.898], ["Nb", 0.2359, 0.7196, 0.7427], ["O", 0.0912, 0.3962, 0.8525], ["Nb", 0.0713, 0.2172, 0.7682], ["O", 0.6154, 0.8163, 0.6671], ["O", 0.1582, 0.6163, 0.7717], ["O", 0.3834, 0.4318, 0.7065], ["O", 0.3874, 0.7204, 0.4638], ["O", 0.0675, 0.3838, 0.7841], ["O", 0.529, 0.5897, 0.6682], ["O", 0.0616, 0.1757, 0.9683], ["O", 0.4394, 0.7018, 0.8416], ["O", 0.2185, 0.2227, 0.9113], ["O", 0.382, 0.0302, 0.8035], ["O", 0.8932, 0.2299, 0.7728], ["O", 0.467, 0.8996, 0.8693], ["O", 0.3295, 0.8329, 0.3983], ["O", 0.48, 0.0363, 0.5879], ["O", 0.8049, 0.7694, 0.4789], ["O", 0.139, 0.6337, 0.3882], ["O", 0.4001, 0.211, 0.5357], ["Nb", 0.0171, 0.9436, 0.7147], ["Nb", 0.5148, 0.7689, 0.7544], ["O", 0.488, 0.3906, 0.9061], ["O", 0.2256, 0.8891, 0.8301], ["Nb", 0.7452, 0.6832, 0.4347], ["O", 0.7558, 0.8241, 0.4048], ["O", 0.8759, 0.8031, 0.8962], ["Nb", 0.3977, 0.3711, 0.5188], ["O", 0.1258, 0.0261, 0.8804], ["O", 0.8299, 0.3648, 0.895], ["Nb", 0.6396, 0.9771, 0.5847], ["Nb", 0.4841, 0.5014, 0.943], ["O", 0.7312, 0.2424, 0.8391], ["O", 0.5836, 0.7615, 0.5208], ["Nb", 0.839, 0.9213, 0.9277], ["O", 0.0012, 0.619, 0.8287], ["Nb", 0.0885, 0.9808, 0.8379], ["Nb", 0.5714, 0.7778, 0.8898], ["O", 0.3988, 0.4219, 0.7816], ["O", 0.827, 0.5805, 0.8727], ["O", 0.2794, 0.4048, 0.482], ["O", 0.4092, 0.7018, 0.7217], ["Nb", 0.5252, 0.7187, 0.6345], ["Nb", 0.4162, 0.4518, 0.5952], ["O", 0.9519, 0.7914, 0.7421], ["Nb", 0.393, 0.8677, 0.8262], ["O", 0.6561, 0.1577, 0.5739], ["O", 0.5397, 0.8769, 0.7963], ["Nb", 0.4238, 0.8716, 0.4371], ["O", 0.2346, 0.0103, 0.9544], ["O", 0.3064, 0.4421, 0.5595], ["Nb", 0.7339, 0.033, 0.4158], ["Nb", 0.5007, 0.2008, 0.5761], ["O", 0.9139, 0.1105, 0.8381], ["Nb", 0.497, 0.0479, 0.7703], ["O", 0.1146, 0.1227, 0.3897], ["O", 0.4785, 0.2208, 0.8512], ["O", 0.8416, 0.9842, 0.782], ["O", 0.8881, 0.0072, 0.4037], ["O", 0.1141, 0.1154, 0.8027], ["O", 0.3232, 0.5742, 0.9584], ["Nb", 0.4401, 0.555, 0.8176], ["O", 0.504, 0.5908, 0.5986], ["O", 0.6713, 0.2211, 0.906], ["Nb", 0.1219, 0.0924, 0.9315], ["O", 0.5183, 0.632, 0.9117], ["O", 0.236, 0.4824, 0.9049], ["O", 0.4418, 0.4879, 0.4152], ["Nb", 0.1358, 0.3585, 0.8987], ["O", 0.6668, 0.0751, 0.3665], ["O", 0.5222, 0.3771, 0.5587], ["O", 0.2199, 0.6289, 0.7005], ["O", 0.8043, 0.0443, 0.8951], ["O", 0.446, 0.2928, 0.6144], ["O", 0.2161, 0.2677, 0.7453], ["Nb", 0.7675, 0.885, 0.6637], ["Nb", 0.1116, 0.5115, 0.8137], ["O", 0.0296, 0.6092, 0.9034], ["O", 0.8173, 0.5609, 0.952], ["O", 0.6331, 0.64, 0.3902], ["O", 0.5683, 0.6123, 0.9797], ["O", 0.0251, 0.406, 0.9327], ["O", 0.6301, 0.4117, 0.9569], ["O", 0.0532, 0.9441, 0.6718], ["Nb", 0.8462, 0.1966, 0.8798], ["O", 0.4809, 0.3149, 0.4747], ["Nb", 0.8017, 0.1388, 0.8012], ["O", 0.6365, 0.5868, 0.4617], ["O", 0.0429, 0.1024, 0.7327], ["O", 0.98, 0.8614, 0.8389], ["Nb", 0.8973, 0.5066, 0.914], ["O", 0.487, 0.9383, 0.7353], ["Nb", 0.5161, 0.6611, 0.4878], ["O", 0.2731, 0.5349, 0.8272], ["O", 0.3971, 0.845, 0.9817], ["O", 0.8598, 0.8598, 0.978], ["Nb", 0.1777, 0.639, 0.9287], ["Nb", 0.3675, 0.3314, 0.7441], ["O", 0.3087, 0.2665, 0.4122], ["O", 0.8614, 0.5948, 0.4218], ["O", 0.8386, 0.9437, 0.7072], ["O", 0.8119, 0.7387, 0.8034], ["Nb", 0.3741, 0.3712, 0.4425], ["O", 0.7107, 0.9441, 0.5408], ["O", 0.461, 0.1944, 0.7455], ["O", 0.3729, 0.732, 0.6472], ["O", 0.4066, 0.3916, 0.9828], ["Nb", 0.6927, 0.8713, 0.4953], ["O", 0.6772, 0.778, 0.7408]]}, "structure_after_r2scan": {"lattice_angstrom": [[11.336, 0.0, 0.0], [0.0, 11.336, 0.0], [0.0, 0.0, 38.46]], "sites_fractional": [["Ga", 0.9999, 0.031, 0.3681], ["Ga", 0.2155, 0.2192, 0.3716], ["Ga", 0.0145, 0.5566, 0.3738], ["Ga", 0.2384, 0.7422, 0.3705], ["Ga", 0.518, 0.0063, 0.3643], ["Ga", 0.7387, 0.2408, 0.3658], ["Ga", 0.5278, 0.5314, 0.3729], ["Ga", 0.733, 0.7368, 0.3581], ["As", 0.1192, 0.3829, 0.3386], ["As", 0.3684, 0.1231, 0.3343], ["As", 0.1177, 0.8787, 0.335], ["As", 0.379, 0.627, 0.3344], ["As", 0.6209, 0.383, 0.3346], ["As", 0.8772, 0.1384, 0.3279], ["As", 0.6198, 0.8741, 0.3259], ["As", 0.8811, 0.6258, 0.328], ["Ga", 0.0087, 0.2619, 0.2952], ["Ga", 0.2468, 0.9964, 0.2963], ["Ga", 0.0051, 0.7567, 0.2943], ["Ga", 0.2508, 0.4969, 0.2981], ["Ga", 0.4967, 0.2491, 0.2966], ["Ga", 0.7542, 0.0041, 0.2936], ["Ga", 0.4933, 0.7441, 0.2934], ["Ga", 0.7505, 0.4966, 0.2948], ["As", 0.125, 0.125, 0.2579], ["As", 0.375, 0.375, 0.2579], ["As", 0.125, 0.625, 0.2579], ["As", 0.375, 0.875, 0.2579], ["As", 0.625, 0.125, 0.2579], ["As", 0.875, 0.375, 0.2579], ["As", 0.625, 0.625, 0.2579], ["As", 0.875, 0.875, 0.2579], ["Ga", 0.0, 0.0, 0.2211], ["Ga", 0.25, 0.25, 0.2211], ["Ga", 0.0, 0.5, 0.2211], ["Ga", 0.25, 0.75, 0.2211], ["Ga", 0.5, 0.0, 0.2211], ["Ga", 0.75, 0.25, 0.2211], ["Ga", 0.5, 0.5, 0.2211], ["Ga", 0.75, 0.75, 0.2211], ["As", 0.125, 0.375, 0.1842], ["As", 0.375, 0.125, 0.1842], ["As", 0.125, 0.875, 0.1842], ["As", 0.375, 0.625, 0.1842], ["As", 0.625, 0.375, 0.1842], ["As", 0.875, 0.125, 0.1842], ["As", 0.625, 0.875, 0.1842], ["As", 0.875, 0.625, 0.1842], ["Ga", 0.0, 0.25, 0.1474], ["Ga", 0.25, 0.0, 0.1474], ["Ga", 0.0, 0.75, 0.1474], ["Ga", 0.25, 0.5, 0.1474], ["Ga", 0.5, 0.25, 0.1474], ["Ga", 0.75, 0.0, 0.1474], ["Ga", 0.5, 0.75, 0.1474], ["Ga", 0.75, 0.5, 0.1474], ["As", 0.125, 0.125, 0.1105], ["As", 0.375, 0.375, 0.1105], ["As", 0.125, 0.625, 0.1105], ["As", 0.375, 0.875, 0.1105], ["As", 0.625, 0.125, 0.1105], ["As", 0.875, 0.375, 0.1105], ["As", 0.625, 0.625, 0.1105], ["As", 0.875, 0.875, 0.1105], ["Ga", 0.0086, 0.9948, 0.0738], ["Ga", 0.2426, 0.2504, 0.0716], ["Ga", 0.9971, 0.5039, 0.071], ["Ga", 0.2434, 0.7527, 0.0737], ["Ga", 0.4989, 0.0027, 0.0727], ["Ga", 0.7499, 0.2503, 0.0745], ["Ga", 0.5011, 0.5005, 0.076], ["Ga", 0.7519, 0.7482, 0.0729], ["As", 0.1214, 0.3811, 0.0303], ["As", 0.3643, 0.1178, 0.035], ["As", 0.1283, 0.8745, 0.0326], ["As", 0.3725, 0.6227, 0.041], ["As", 0.6318, 0.387, 0.0396], ["As", 0.8797, 0.1206, 0.0397], ["As", 0.6255, 0.8723, 0.0358], ["As", 0.8631, 0.6214, 0.0322], ["Ga", 0.9759, 0.2534, 0.9992], ["Ga", 0.2951, 0.951, 0.995], ["Ga", 0.9869, 0.7558, 0.9979], ["Ga", 0.2863, 0.489, 0.999], ["Ga", 0.4826, 0.2737, 0.0101], ["Ga", 0.7723, 0.9826, 0.0034], ["Ga", 0.493, 0.7416, 0.0028], ["Ga", 0.7104, 0.5185, 0.9903], ["O", 0.3592, 0.4701, 0.6322], ["O", 0.7814, 0.9471, 0.6193], ["O", 0.7628, 0.0627, 0.96], ["O", 0.5618, 0.9569, 0.4098], ["O", 0.8799, 0.7208, 0.65], ["O", 0.3505, 0.7681, 0.7724], ["O", 0.6612, 0.858, 0.9243], ["O", 0.6952, 0.7497, 0.8622], ["Nb", 0.8221, 0.8182, 0.7683], ["O", 0.8351, 0.2956, 0.9759], ["O", 0.1638, 0.8355, 0.7205], ["Nb", 0.699, 0.236, 0.9546], ["O", 0.7266, 0.9925, 0.4643], ["O", 0.0812, 0.6832, 0.9647], ["O", 0.5181, 0.4933, 0.5062], ["Nb", 0.573, 0.3066, 0.8689], ["O", 0.3979, 0.938, 0.4665], ["Nb", 0.3876, 0.5567, 0.6717], ["O", 0.6136, 0.7998, 0.5945], ["O", 0.6334, 0.1087, 0.7858], ["O", 0.9971, 0.9816, 0.9314], ["O", 0.5446, 0.4437, 0.8374], ["O", 0.6235, 0.7846, 0.452], ["O", 0.5239, 0.6047, 0.777], ["O", 0.229, 0.7549, 0.9058], ["Nb", 0.8841, 0.7083, 0.8569], ["O", 0.5752, 0.1847, 0.9798], ["O", 0.759, 0.213, 0.4157], ["O", 0.9979, 0.2109, 0.8956], ["Nb", 0.2459, 0.7003, 0.7356], ["O", 0.0908, 0.3837, 0.8472], ["Nb", 0.0664, 0.2049, 0.7651], ["O", 0.6549, 0.7949, 0.6631], ["O", 0.1678, 0.5987, 0.7651], ["O", 0.3921, 0.4094, 0.7023], ["O", 0.426, 0.6858, 0.4594], ["O", 0.062, 0.368, 0.7796], ["O", 0.5533, 0.5685, 0.6683], ["O", 0.0662, 0.1806, 0.966], ["O", 0.4275, 0.6844, 0.8351], ["O", 0.2225, 0.2297, 0.9095], ["O", 0.3822, 0.0132, 0.7977], ["O", 0.8879, 0.2126, 0.7698], ["O", 0.4702, 0.8846, 0.8652], ["O", 0.3413, 0.8219, 0.3998], ["O", 0.5169, 0.0087, 0.5841], ["O", 0.8412, 0.7493, 0.4715], ["O", 0.1389, 0.6359, 0.3899], ["O", 0.4413, 0.1855, 0.5331], ["Nb", 0.0137, 0.9215, 0.7149], ["Nb", 0.5227, 0.7558, 0.7504], ["O", 0.491, 0.393, 0.9056], ["O", 0.2315, 0.8771, 0.828], ["Nb", 0.7871, 0.6571, 0.4282], ["O", 0.8027, 0.7861, 0.3997], ["O", 0.8732, 0.8019, 0.8986], ["Nb", 0.4418, 0.3451, 0.5148], ["O", 0.1383, 0.0301, 0.8783], ["O", 0.8281, 0.3594, 0.8977], ["Nb", 0.6795, 0.9479, 0.5807], ["Nb", 0.4842, 0.5026, 0.9435], ["O", 0.7282, 0.2405, 0.8392], ["O", 0.6225, 0.7332, 0.5147], ["Nb", 0.8438, 0.9269, 0.9301], ["O", 0.0112, 0.6077, 0.8259], ["Nb", 0.0998, 0.9736, 0.837], ["Nb", 0.5779, 0.7789, 0.8919], ["O", 0.3943, 0.3985, 0.7772], ["O", 0.8189, 0.5669, 0.8708], ["O", 0.3125, 0.3942, 0.4834], ["O", 0.4217, 0.6878, 0.7167], ["Nb", 0.5631, 0.6963, 0.6321], ["Nb", 0.4639, 0.425, 0.5914], ["O", 0.9752, 0.8013, 0.7542], ["Nb", 0.3977, 0.8477, 0.8229], ["O", 0.6949, 0.1282, 0.5725], ["O", 0.5436, 0.8606, 0.7936], ["Nb", 0.4517, 0.8448, 0.4356], ["O", 0.2405, 0.0138, 0.9532], ["O", 0.3543, 0.4214, 0.5561], ["Nb", 0.73, 0.0537, 0.4165], ["Nb", 0.5378, 0.1713, 0.5739], ["O", 0.9102, 0.1114, 0.8364], ["Nb", 0.5002, 0.0339, 0.7666], ["O", 0.1092, 0.1191, 0.389], ["O", 0.4709, 0.2091, 0.8547], ["O", 0.8185, 0.9734, 0.7857], ["O", 0.8695, 0.0037, 0.3991], ["O", 0.1114, 0.1087, 0.8005], ["O", 0.3165, 0.5643, 0.9546], ["Nb", 0.4383, 0.5335, 0.8125], ["O", 0.5538, 0.5622, 0.5983], ["O", 0.6689, 0.2163, 0.9054], ["Nb", 0.1293, 0.0961, 0.9301], ["O", 0.5187, 0.6343, 0.912], ["O", 0.227, 0.488, 0.8977], ["O", 0.4592, 0.4721, 0.4137], ["Nb", 0.134, 0.3572, 0.8941], ["O", 0.6451, 0.1062, 0.3719], ["O", 0.5664, 0.3484, 0.556], ["O", 0.2402, 0.6051, 0.6946], ["O", 0.8093, 0.0454, 0.8947], ["O", 0.481, 0.2655, 0.6115], ["O", 0.2094, 0.2494, 0.7402], ["Nb", 0.8167, 0.8514, 0.6612], ["Nb", 0.1126, 0.4994, 0.8088], ["O", 0.0127, 0.6213, 0.8961], ["O", 0.8141, 0.5586, 0.9517], ["O", 0.6525, 0.6274, 0.3877], ["O", 0.5677, 0.6071, 0.9792], ["O", 0.032, 0.4216, 0.9296], ["O", 0.6325, 0.4062, 0.9564], ["O", 0.9951, 0.9258, 0.6686], ["Nb", 0.8463, 0.1946, 0.879], ["O", 0.4977, 0.2844, 0.4689], ["Nb", 0.7943, 0.1345, 0.8011], ["O", 0.6793, 0.5591, 0.4552], ["O", 0.0363, 0.0775, 0.7314], ["O", 0.9903, 0.8592, 0.8416], ["Nb", 0.8918, 0.5042, 0.9137], ["O", 0.5074, 0.9207, 0.7314], ["Nb", 0.5589, 0.63, 0.4816], ["O", 0.2716, 0.5159, 0.8228], ["O", 0.398, 0.8423, 0.9799], ["O", 0.8644, 0.8621, 0.9784], ["Nb", 0.1672, 0.6344, 0.925], ["Nb", 0.3634, 0.3111, 0.739], ["O", 0.3015, 0.2651, 0.4114], ["O", 0.9022, 0.5596, 0.4116], ["O", 0.8388, 0.8946, 0.7128], ["O", 0.8245, 0.7327, 0.8089], ["Nb", 0.3859, 0.3583, 0.4403], ["O", 0.7435, 0.9125, 0.5367], ["O", 0.455, 0.173, 0.7402], ["O", 0.407, 0.7099, 0.6418], ["O", 0.4095, 0.3904, 0.9821], ["Nb", 0.7255, 0.847, 0.4891], ["O", 0.689, 0.7463, 0.7453]]}, "definitions": "The barrier for holes is the channel's valence edge less the insulator's, and that for electrons is the insulator's conduction edge less the channel's. By our own rule, the glass's valence edge passes over one filled level for every 20 anions, which in oxides usually puts it 0.2 to 0.7 eV under the highest, and with nitrogen can put it further. Its conduction edge passes over up to as many empty levels that are spread over fewer than ten atoms.", "run_times": ["r²SCAN and HSE06 on the channel's crystal in our DFT code (8 atoms): 46 s on 16 vCPUs (Intel Xeon).", "melt, quench and vibrations of the glass with PET-MAD, 6 runs (98 atoms): 1,696 to 1,790 s each on 4 vCPUs (Intel Xeon).", "r²SCAN relaxation of the glass in our DFT code, 6 runs (98 atoms): 217 to 749 s each on 16 vCPUs (AMD EPYC, Intel Xeon).", "levels of the glass in our DFT code, once with HSE06 and twice with dielectric-dependent PBE0, 6 runs (98 atoms): 242 to 459 s each on 16 vCPUs (AMD EPYC).", "melt and quench of the insulator on the channel with PET-MAD, 10 runs (226 atoms): 1,109 to 1,940 s each on 16 vCPUs (AMD EPYC).", "r²SCAN relaxation of the stack in our DFT code, 10 runs (226 atoms): 314 to 863 s each on 16 vCPUs (AMD EPYC, Intel Xeon)."]}